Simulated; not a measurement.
{"formula": "La3BeInS7", "space_group": "P6_3", "property": "piezoelectric response", "method": {"name": "r²SCAN, from the Berry phases and stresses of strained cells, the Born charges and the vibrations at Γ, at 0 K", "program": "dft", "known_error": "In our tests of r²SCAN on three crystals like wurtzite, d₃₃ was 2 to 20% from the measured one, and a soft crystal's coefficients, or those whose electrons' and atoms' parts largely cancel, can be much further off."}, "notes": ["The coefficients are the independent ones of one domain, in Voigt's notation, with x along a and y in the plane of a and b. e is for a held strain, and d for a free crystal. Both change sign in the inverted crystal.", "The remaining notes are on the crystal's structure and ground state.", "The gap in r²SCAN is typically 20 to 30% too narrow, by our tests."], "values": {"largest_longitudinal_e_C_per_m2": 1.34, "largest_longitudinal_d_pC_per_N": 23.5, "largest_shear_d_pC_per_N": 24.3, "size_of_hydrostatic_d_pC_per_N": 10.4, "largest_longitudinal_g_mV_m_per_N": 111, "largest_thickness_coupling_k2_percent": 11.3, "largest_shear_thickness_coupling_k2_percent": 7.4, "largest_clamped_film_e31f_C_per_m2": 0.7, "largest_harvesting_figure_GPa": 3.0, "e_C_per_m2": {"e14": -0.08, "e15": 0.18, "e31": -0.03, "e33": -1.34}, "d_pC_per_N": {"d14": -2.5, "d15": 5.5, "d31": 6.5, "d33": -23.5}, "elastic_constants_GPa": {"C11": 97.7, "C12": 32.9, "C13": 37.5, "C33": 77.9, "C44": 33.0}}, "structure": {"cell": {"a": 10.202, "c": 6.213}, "sites": [["La", "6c", 0.1416, 0.3947, 0], ["Be", "2b", "1/3", "2/3", 0.4124], ["In", "2a", 0, 0, 0.2943], ["S", "2b", "1/3", "2/3", 0.759], ["S", "6c", 0.0871, 0.2364, 0.5525], ["S", "6c", 0.1133, 0.5916, 0.282]], "relaxed_in": "r²SCAN", "starting_structure": "a calculated one from the Materials Project"}, "ground_state": {"method": "r²SCAN", "program": "dft", "energy_above_hull_meV_per_atom": 76, "magnetic_order": "none"}, "notes_on_the_results": {"notes": ["The longitudinal e is largest in size along c, at −1.34 C/m². Of that, −0.18 comes from the electrons with the atoms held, and −1.16 from the atoms' shifts.", "A plate's most nearly longitudinal thickness vibration has a coupling k² of up to 11.3%, with the plate's normal along c. Along it, the static permittivity with the cell held is 20.5, and the stiffness against stretching is 78 GPa. A shear thickness vibration's k² is up to 7.4%, with the normal along any direction 33° from c. Its motion is along (x, y, z) = (0.79, 0.03, −0.61) if the normal lies between x and z, with an e of 0.60 C/m² in size and a stiffness at zero field of 25.7 GPa. The static permittivity along that normal is 19.5.", "In a film that its substrate holds in the plane, the transverse coefficient e₃₁,f, which is the charge on its faces for a stretch in the plane, is up to 0.70 C/m² in size, with the film's normal along any direction 56° from c. With that normal, e₃₁,f is −0.70 C/m² for a stretch along (x, y, z) = (−0.55, 0.07, 0.83) if the normal lies between x and z, against +0.05 for one across that. Of the −0.70, −0.11 comes from the electrons with the atoms held, and −0.59 from the atoms' shifts. The harvesting figure e₃₁,f²/ε is up to 3.0 GPa, with the normal along any direction 57° from c, where the film's relative permittivity is 18.4.", "In size, the largest longitudinal d is 23.5 pC/N, along c. The largest voltage coefficient g of a plate with electrodes on its faces, which is d over the free crystal's permittivity, both along its normal, is 111 mV m/N, along c. The largest shear coefficient of any cut is 24.3 pC/N in size, with the field along any direction 34° from c, and the shear in a plane that contains the field. The hydrostatic coefficient, which is the polarisation that an equal pressure on all sides gives, is 10.4 pC/N in size. For a field along the polar axis, in whichever sense gives the larger result, the least of the three principal strain coefficients is −6.5 pC/N."]}, "run_times": {"this_property": ["r²SCAN DFPT Γ-point phonons, permittivity and Born charges with their ground state (24 atoms, 45 k-points, further k-points of its own for the field's response): 75 s on 16 vCPUs (AMD EPYC).", "r²SCAN single point with Berry-phase polarisation, 3 runs (24 atoms, 36 k-points): 35 to 43 s each on 4 vCPUs (Intel Xeon), summing to 1.9 min.", "r²SCAN single point with Berry-phase polarisation, 2 runs (24 atoms, 36 k-points): 11 to 12 s each on 16 vCPUs (AMD EPYC).", "Together these used 34 vCPU-minutes."]}}